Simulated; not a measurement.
{"formula": "Sc4SbTe3", "space_group": "I4/mmm", "property": "surface energy and work function", "of": {"face": "(1 0 0)", "termination": "Sc4SbTe3, with Sc4SbTe3 at 2.93 Å beneath it as cut"}, "method": {"name": "r²SCAN+rVV10 on a slab", "program": "dft", "known_error": "In our r²SCAN tests, work functions were 0.2 eV too low on average and up to 0.7 (37 faces of 16 crystals), and five elements' mean surface energies within 21% of measurement; compounds' are untested."}, "notes": ["The surface stress is rough: in our test on one face of a metal, it went from 0.8 to 1.9 N/m with the mesh and the thickness.", "The cut breaks 8.7 Sc–Te (2.93 Å) and 2.9 Sc–Sb (2.93 Å) bonds per nm², for the two new faces together.", "The slab is bare and stoichiometric. A learned potential (PET-OMat) chose its cut and starting positions, from which r²SCAN+rVV10 relaxed it, with its middle held. A reconstruction may have been missed, and no other thickness was tried.", "The values leave out spin–orbit coupling."], "structure": {"cell": {"a": 5.857, "c": 11.736}, "sites": [["Sc", "4c", 0, 0.5, 0], ["Sc", "4e", 0, 0, 0.2422], ["Sb", "2a", 0, 0, 0], ["Te", "2b", 0, 0, 0.5], ["Te", "4d", 0, 0.5, 0.25]], "relaxed_in": "r²SCAN+rVV10", "starting_structure": "a calculated one from the Alexandria database", "slab": {"atoms": 32, "thickness_A": 11.7, "surface_cell": {"a": 5.86, "b": 11.74, "gamma": 90.0}}}, "values": {"surface_energy_J_per_m2": 0.61, "work_function_eV": 3.27, "tensile_surface_stress_averaged_over_directions_N_per_m": 1.4, "outer_atoms_move_out_from_slab_middle_A": {"Sc": -0.18, "Te": 0.19, "Sb": 0.19}}, "ground_state": {"method": "r²SCAN+rVV10", "program": "dft", "energy_above_hull_meV_per_atom": 50, "magnetic_order": "none"}, "run_times": {"this_property": ["The learned potential PET-OMat, first guess at the structure, which DFT may not use (8 atoms): 12 s on 4 vCPUs (AMD EPYC).", "The learned potential PET-OMat, screening and relaxations of candidate slabs, 3 runs (at most 112 atoms): from 43 s (1 face) to 2.3 min (12 faces) on 16 vCPUs, summing to 4.1 min.", "r²SCAN+rVV10 relaxation in a fixed cell (24 atoms, 49 k-points, cell with vacuum, 4 steps): 49 s on 4 vCPUs (Intel Xeon 6975P-C).", "r²SCAN+rVV10 relaxation in a fixed cell, 2 runs (cell with vacuum): 22 s (32 atoms, 28 k-points, 4 steps) and 73 s (24 atoms, 49 k-points, 5 steps) on 16 vCPUs.", "r²SCAN+rVV10 single point, 5 runs: from 51 s (8 atoms, 1,200 k-points) to 2.4 min (8 atoms, 1,150 k-points) on 4 vCPUs (Intel Xeon), summing to 8.4 min.", "r²SCAN+rVV10 single point (24 atoms, 100 k-points, cell with vacuum): 66 s on 16 vCPUs (AMD EPYC).", "r²SCAN+rVV10 relaxation in a fixed cell (48 atoms, 21 k-points, cell with vacuum, 5 steps): 79 s on 16 vCPUs (AMD EPYC).", "r²SCAN+rVV10 single point, 2 runs: 51 s (16 atoms, 650 k-points) and 77 s (48 atoms, 50 k-points, cell with vacuum) on 16 vCPUs (AMD EPYC).", "Together these used 3.3 vCPU-hours.", "These runs were for 4 cuts of its faces together."]}}